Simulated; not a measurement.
{"formula": "SrSnS3", "space_group": "Pnma", "property": "refractive index and optical absorption", "method": {"name": "r²SCAN by independent particles, moved to HSE06's gap, without excitons, local fields, phonons or spin–orbit coupling", "program": "dft", "known_error": "In our tests on 54 crystals with direct gaps over 1.2 eV, it missed the refractive index measured below the gap by 3% on average, while Abbe numbers were about a quarter too high, and absorption near the edge was often only half the measured."}, "notes": ["The onsets share the error of HSE06's gap. In our tests on 150 semiconductors to which it gave 1 to 4 eV, HSE06 missed the measured gap by 0.3 eV on average, and was up to about 1 eV too narrow in ionic ones.", "Coordinates of k are in the reciprocal axes of the conventional cell.", "The remaining notes are on the crystal's structure and ground state.", "The gap in r²SCAN is typically 20 to 30% too narrow, by our tests."], "caution": "Some of these results are doubtful; see the notes after them.", "structure": {"cell": {"a": 8.336, "b": 3.888, "c": 14.179}, "sites": [["Sr", "4c", 0.0754, 0.25, 0.1769], ["Sn", "4c", 0.3278, 0.25, 0.9422], ["S", "4c", 0.2039, 0.25, 0.785], ["S", "4c", 0.3472, 0.25, 0.5047], ["S", "4c", 0.4737, 0.25, 0.1043]], "relaxed_in": "r²SCAN", "starting_structure": "a calculated one from the Materials Project"}, "values": {"refractive_index_at_long_wavelengths": 2.62, "electronic_permittivity": 6.88, "refractive_index_at_589_nm": 3.0, "refractive_index_at_589_nm_by_polarisation": {"along a": 3.22, "along b": 3.0, "along c": 2.77}, "birefringence_at_long_wavelengths": 0.123, "birefringence_at_589_nm": 0.453, "abbe_number": null, "onset_of_direct_absorption_at_1_per_μm_eV": 1.98, "onset_above_band_gap_eV": 0.38, "onset_of_direct_absorption_at_10_per_μm_eV": 2.86, "direct_absorption_at_589_nm_per_μm": 2.6, "efficiency_of_an_ideal_solar_cell_0.5_μm_thick_by_direct_absorption_percent": 17.7}, "ground_state": {"method": "r²SCAN", "program": "dft", "energy_above_hull_meV_per_atom": 4, "magnetic_order": "none"}, "notes_on_the_results": {"notes": ["Every transition is moved up by 0.51 eV, which makes the least direct gap 1.92 eV, as in HSE06. The band gap in HSE06 is 1.61 eV, and without phonons nothing is absorbed between the two.", "The transition across r²SCAN's least direct gap, at a point near k = (0.27, 0, 0), is weak: its Kane energy 2|p|²/m is 0.03 eV, as a mean over polarisations (0.00 along a, 0.01 along b and 0.08 along c). That is summed over the 2 transitions within about 0.03 eV of the lowest. The first transition at that point whose mean Kane energy is 1 eV or more lies 1.53 eV higher.", "Some polarisation reaches 1 per μm at 1.96 eV, and at 2.29 eV all of them do, a spread of 0.33 eV. By axis, it is first reached at 1.96 eV along a, 2.16 eV along b and 2.29 eV along c.", "Up to 9 eV, the mean ε₂, smoothed, has peaks of 5.5 at 3.3 eV and 13 at 6.5 eV.", "Light of 589 nm lies above the direct gap, so the index there is the real part of a complex one, which we haven't tested and which can change fast with the wavelength. The mean index rises by 0.1278 from 656 to 486 nm, for an Abbe number of 15.7, which doesn't count, since the crystal absorbs at or near those wavelengths.", "Sunlight (AM1.5G) offers 25.2 mA/cm² above the band gap of 1.61 eV, of which a film 500 nm thick on a mirror, with no reflection at its front, absorbs 14.9 by direct transitions. With only the radiative loss of a perfect absorber with that gap, a film's efficiency would be 17.7%. With so indirect a gap a real film also absorbs with a phonon's help, as silicon does, and could be far more efficient."]}, "run_times": {"this_property": ["HSE06 single point with band energies (20 atoms, 32 k-points, bands at 4 k-points): 30 s on 32 vCPUs (AMD EPYC).", "r²SCAN single point with independent-particle optics, 2 runs (20 atoms, 36 k-points): 23 s (1 k-point for the optics, 50 empty bands) and 5.7 min (106 empty bands) on 4 vCPUs (AMD EPYC).", "Together these used 40 vCPU-minutes."]}}